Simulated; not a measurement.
{"formula": "Ca2Pt4CuP3", "space_group": "P-4m2", "property": "plasma frequency and Fermi velocity", "method": {"name": "r²SCAN", "program": "The DFT code and BoltzTraP2 26.3.1", "known_error": "In our tests on 28 metals, its plasma frequencies missed the measured ones by 13% in the median and were mostly too high, most of all in the magnets Fe and FeSn, at 1.7 and 2.6 times the measured."}, "notes": ["BoltzTraP2 interpolated the bands from 312 irreducible k-points. The sums over the Fermi surface are at 300 K, without spin–orbit coupling. The plasma frequency is Drude's, unscreened. All electrons are taken to have one mean free path λ, which isn't calculated. Correlations that make electrons heavier are left out."], "values": {"plasma_frequency_eV": 4.24, "rms_fermi_velocity_1e5_m_per_s": 5.39, "resistivity_times_mean_free_path_1e-16_ohm_m2": 15.1, "lowest_plasma_frequency_eV": 3.15, "highest_plasma_frequency_eV": 4.69, "resistivity_times_mean_free_path_along_best_axis_1e-16_ohm_m2": 12.3, "resistivity_times_mean_free_path_along_worst_axis_1e-16_ohm_m2": 28.1}, "structure": {"cell": {"a": 4.22, "c": 9.594}, "sites": [["Ca", "2g", 0, 0.5, 0.2559], ["Pt", "1a", 0, 0, 0], ["Pt", "1b", 0.5, 0.5, 0], ["Pt", "2g", 0, 0.5, 0.6292], ["Cu", "1c", 0.5, 0.5, 0.5], ["P", "1d", 0, 0, 0.5], ["P", "2g", 0, 0.5, 0.8684]], "relaxed_in": "r²SCAN", "starting_structure": "a calculated one from the Alexandria database"}, "ground_state": {"method": "r²SCAN", "program": "dft", "energy_above_hull_meV_per_atom": 119, "magnetic_order": "none"}, "notes_on_the_results": {"notes": ["The plasma frequency is 4.69 eV in the ab plane and 3.15 along c, with a root mean square of 4.24. On their own k-mesh, these sums have 0.40 states per eV and atom at the Fermi level.", "The resistivity times λ is 12.3 × 10⁻¹⁶ Ω m² in the ab plane and 28.1 along c, with a harmonic mean of 15.1."]}, "run_times": {"this_property": ["r²SCAN single point with band energies (10 atoms, 256 k-points, bands at 56 k-points): 51 s on 4 vCPUs (Intel Xeon).", "r²SCAN single point with band energies, 4 runs (10 atoms, 256 k-points): from 15 s (bands at 126 k-points) to 49 s (bands at 320 k-points) on 16 vCPUs (Intel Xeon), summing to 2.0 min.", "BoltzTraP2, band interpolation and Boltzmann transport, 3 runs (10 atoms, 6 bands): from 6 s (56 irreducible k-points) to 6 s (312 irreducible k-points) on 4 vCPUs (AMD EPYC), summing to 18 s.", "Together these used 37 vCPU-minutes."]}}